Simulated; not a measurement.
{"formula": "Y8PtP3Se4", "space_group": "R-3m", "property": "plasma frequency and Fermi velocity", "method": {"name": "r²SCAN", "program": "The DFT code and BoltzTraP2 26.3.1", "known_error": "In our tests on 28 metals, its plasma frequencies missed the measured ones by 13% in the median and were mostly too high, most of all in the magnets Fe and FeSn, at 1.7 and 2.6 times the measured."}, "notes": ["BoltzTraP2 interpolated the bands from 189 irreducible k-points. The sums over the Fermi surface are at 300 K, without spin–orbit coupling. The plasma frequency is Drude's, unscreened. All electrons are taken to have one mean free path λ, which isn't calculated. Correlations that make electrons heavier are left out."], "values": {"plasma_frequency_eV": 1.94, "rms_fermi_velocity_1e5_m_per_s": 2.43, "resistivity_times_mean_free_path_1e-16_ohm_m2": 35.8, "lowest_plasma_frequency_eV": 1.91, "highest_plasma_frequency_eV": 2.01, "resistivity_times_mean_free_path_along_best_axis_1e-16_ohm_m2": 35.4, "resistivity_times_mean_free_path_along_worst_axis_1e-16_ohm_m2": 36.1}, "structure": {"cell": {"a": 8.091, "c": 20.094}, "sites": [["Y", "6c", 0, 0, 0.2571], ["Y", "18h", 0.1663, 0.8337, 0.5891], ["Pt", "3a", 0, 0, 0], ["P", "9e", 0.5, 0, 0], ["Se", "3b", 0, 0, 0.5], ["Se", "9d", 0.5, 0, 0.5]], "relaxed_in": "r²SCAN", "starting_structure": "a calculated one from the Alexandria database"}, "ground_state": {"method": "r²SCAN", "program": "dft", "energy_above_hull_meV_per_atom": 40, "magnetic_order": "none"}, "notes_on_the_results": {"notes": ["The plasma frequency is 1.91 eV in the ab plane and 2.01 along c, with a root mean square of 1.94. On their own k-mesh, these sums have 0.58 states per eV and atom at the Fermi level.", "The resistivity times λ is 36.1 × 10⁻¹⁶ Ω m² in the ab plane and 35.4 along c, with a harmonic mean of 35.8."]}, "run_times": {"this_property": ["r²SCAN single point with band energies, 5 runs (16 atoms, 5×5×5 k-mesh): from 13 s (bands at 32 k-points) to 41 s (bands at 320 k-points) on 16 vCPUs (AMD EPYC), summing to 2.2 min.", "BoltzTraP2, band interpolation and Boltzmann transport, 3 runs (16 atoms, 6 bands): from 3 s (65 irreducible k-points) to 5 s (189 irreducible k-points) on 4 vCPUs (Intel Xeon), summing to 12 s.", "Together these used 36 vCPU-minutes."]}}